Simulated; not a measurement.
{"formula": "Mg2TiTa2N6", "space_group": "C2/m", "property": "spin–orbit splittings at the band edges", "method": {"name": "r²SCAN with spin–orbit coupling", "program": "dft", "known_error": "In our tests on 11 semiconductors with no atom heavier than tellurium, r²SCAN's split-off energies were typically 5% under the measured ones (in Carrier and Wei, arXiv:cond-mat/0403409), while its gaps are usually too narrow, and its spin splittings have had only one test against measurement (Sakano et al., arXiv:1205.3005)."}, "notes": ["The bands, and so the gap, were made self-consistent with spin–orbit coupling, with no atom moved.", "The crystal has an inversion, which with time reversal keeps every level twofold, so no band's spins are split.", "Coordinates of k are in the reciprocal axes of the conventional cell."], "values": {"r²SCAN_gap_without_the_coupling_eV": 1.08, "r²SCAN_gap_with_the_coupling_eV": 1.05, "valence_top_at": "Γ", "conduction_bottom_at": "zone-boundary point k = (0, 1, 0)", "valence_spin_splitting_meV": 0, "valence_spin_splitting_coefficient_α_eV_Å": 0, "conduction_spin_splitting_meV": 0, "conduction_spin_splitting_coefficient_α_eV_Å": 0}, "structure": {"cell": {"a": 5.28, "b": 9.208, "c": 5.334, "beta": 108.17}, "sites": [["Mg", "4g", 0, 0.1656, 0], ["Ti", "2c", 0, 0, 0.5], ["Ta", "4h", 0, 0.3355, 0.5], ["N", "4i", 0.2496, 0, 0.2834], ["N", "8j", 0.2324, 0.1732, 0.7223]], "relaxed_in": "r²SCAN", "starting_structure": "a calculated one from the Alexandria database"}, "ground_state": {"method": "r²SCAN", "program": "dft", "energy_above_hull_meV_per_atom": 79, "magnetic_order": "none"}, "notes_on_the_results": {"notes": ["Without the coupling, neither edge is a threefold level that lies clear of the other bands, so no split-off energy is given.", "The remaining notes are on the crystal's structure and ground state.", "At its size, the gap in r²SCAN is typically 20 to 40% too narrow, by our tests, and can be under half the real one."]}, "run_times": {"this_property": ["r²SCAN+SOC single point with band energies (11 atoms, 80 k-points, with a search for the band edges over many further k-points): 11 s on 16 vCPUs (AMD EPYC)."]}}